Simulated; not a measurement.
{"formula": "Mn3O4", "space_group": "I4_1/amd", "property": "the band gap in the modified Becke–Johnson potential, a semilocal stand-in for a hybrid", "method": {"name": "the mBJ potential, starting from the crystal as relaxed in r²SCAN+U (U = 1.7 eV on Mn)", "program": "VASP 6.6.1", "run_in": "mBJ", "in_general": "Tran and Blaha's potential (2009) is made for gaps. It is self-consistent on the ground state's structure and magnetic order, without spin–orbit coupling. In our tests against measured gaps, it erred by 0.2 eV without bias for 29 common s–p semiconductors, where r²SCAN was 0.55 too low. mBJ averaged 0.7 too low for wide-gap insulators, 0.4 for empty d shells and 1.3 for copper(I). Open d shells can be far off. VASP gives the potential and its levels, and our own scripts find the band edges.", "caveats": ["The authors of mBJ fitted its two parameters to the measured band gaps of 23 solids, and this crystal may have been among them."]}, "structure": {"origin_choice": 2, "cell": {"a": 5.78, "c": 9.48}, "sites": [["Mn", "4a", 0, 0.75, 0.125], ["Mn", "8d", 0, 0, 0.5], ["O", "16h", 0, 0.0277, 0.258]], "relaxed_in": "r²SCAN+U (U = 1.7 eV on Mn)", "starting_structure": "a measured one from the Crystallography Open Database"}, "values": {"band_gap_in_mBJ_in_eV": 2.08, "excess_of_the_least_direct_gap_over_the_band_gap_in_mBJ_in_eV": 0}, "notes_on_the_results": {"notes": ["Band gap in mBJ, by VASP, on the structure and in the magnetic order that r²SCAN+U gave: 2.08 eV, direct, at a point near k = (0.5, 0.5, 0.33). It has no U, but was started by a run in r²SCAN with one, in the ground state's filling of the d orbitals, and kept that filling. Here k is in the reciprocal axes of the conventional cell.", "The potential's strength c, which follows from the cell's mean of |∇ρ|/ρ, is 1.42. Becke and Johnson's own potential has c = 1.", "Band gap in r²SCAN+U itself, by our DFT code in the ground state: 1.44 eV, indirect, from a point near k = (0.38, 0.34, 0.49) to a point near k = (0.5, 0.5, 0.36).", "Moments within atomic spheres in mBJ: Mn 3.29 to 4.13 μB (r²SCAN+U has 3.35 to 4.03)."]}, "run_times": {"this_calculation": ["VASP, mBJ ground state and band-edge search, including its r²SCAN+U start (14 atoms, 4×4×4 k-mesh, spin-polarised): 17 min on 16 vCPUs (AMD EPYC)."]}}